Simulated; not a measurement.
{"formula": "La7YAl8O24", "space_group": "Pm-3m", "property": "elastic stiffness", "method": {"name": "r²SCAN, from the stresses under small strains with the atoms relaxed, at 0 K", "program": "dft", "known_error": "In our tests of r²SCAN on semiconductors and insulators without moments, the bulk modulus was typically 6% from the measured one (167 crystals), and the shear modulus 4%, mostly too high (57)."}, "notes": ["The remaining notes are on the crystal's structure and ground state.", "The gap in r²SCAN is typically 20 to 30% too narrow, by our tests."], "caution": "Some of these results are doubtful; see the notes after them.", "structure": {"cell": {"a": 7.549}, "sites": [["La", "1a", 0, 0, 0], ["La", "3c", 0, 0.5, 0.5], ["La", "3d", 0.5, 0, 0], ["Y", "1b", 0.5, 0.5, 0.5], ["Al", "8g", 0.2514, 0.2514, 0.2514], ["O", "12i", 0, 0.2506, 0.2506], ["O", "12j", 0.5, 0.253, 0.253]], "relaxed_in": "r²SCAN", "starting_structure": "a calculated one from the Materials Project"}, "values": {"bulk_modulus_GPa": null, "shear_modulus_GPa": null, "young_modulus_GPa": null, "poisson_ratio": null, "elastically_stable": null, "elastic_constants_GPa": null, "density_g_per_cm3": 6.41}, "ground_state": {"method": "r²SCAN", "program": "dft", "energy_above_hull_meV_per_atom": 20, "magnetic_order": "none"}, "notes_on_the_results": {"notes": ["A strain of about 1% moves atoms by up to 0.18 Å, too far for the stresses to be taken as linear in it, so there are no reliable elastic constants. The crystal is very soft along that motion, or unstable. Atoms of the site O2, counting that element's sites in the structure's order, move furthest, one of them roughly along [10−1], under the strain ε₂ = +1%, ε₅ = −1.5%.", "A linear fit to the stresses all the same gives, in GPa, C₁₁ = 306, C₁₂ = 151, C₄₄ = 168 (atoms relaxed under strains of about 1%). Hill's mean of those gives a bulk modulus of 203 GPa and a shear modulus of 123 GPa. These numbers may be far off, and don't count as results."]}, "run_times": {"this_property": ["r²SCAN relaxation in a fixed cell for the elastic constants, 2 runs (40 atoms, 54 k-points, 6 steps): 33 to 45 s each on 16 vCPUs (AMD EPYC)."]}}